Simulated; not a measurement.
{"step": "HCOOH* → COOH* + H*", "covered_by": "Me-amd*, 5 in the cell, or 3.1 a nm²", "abbreviations": {"Me-amd": "N,N'-dimethylacetamidinate, C4H9N2"}, "face": "Ru(0001)", "about": "Part of a network of reactions for the thermal atomic layer deposition of Ru on itself. The slab was cut from the crystal at rev-vdW-DF2's lattice (a = 2.711, c = 4.276 Å), and is 6.4 Å thick, with its lowest 50% of atoms held. In rev-vdW-DF2's tests of this slab with Cl, CO and an adatom, a finer k-mesh than the energies' moved an energy of adsorption by up to 0.01 eV (0.5%), a wider cell (where the site was the same) by 0.01 eV (0.6%), and more held layers by 0.07 eV (3.3%), where the percentages are of those energies' mean size.", "method": "Plane-wave PAW DFT in our DFT code. rev-vdW-DF2 made the structures and vibrations, from starts that learned potentials proposed, and r²SCAN+rVV10, optB88-vdW and RPBE are single points on those structures. optB88-vdW is close kin to rev-vdW-DF2, so their agreement shows little. RPBE has no dispersion, so it binds large fragments too weakly, to the slab and to each other. A star marks what is adsorbed. Energies are electronic, with no zero-point energy unless they say so. PET-MAD ran with D3 dispersion. The slab is Ru100, with its lowest 50 atoms held, in a cell of 1.59 nm² by 25 Å, with a dipole correction. Its k-mesh is 2×2 shifted for structures and 3×3 shifted for energies, which are extrapolated from a Gaussian smearing of 0.2 eV. Each energy had a search for lower electronic states. rev-vdW-DF2's also tested for a magnet, and the other methods have spin only where it found one. In a bond or a structure the slab's atoms are marked (s) and the layer's (l), and z is from the slab's highest atom under the layer alone. Atoms count as bonded within 1.22 times the sum of their covalent radii plus 0.1 Å, and hollows of different stacking aren't told apart. Wavenumbers are with the slab held still, so by the reduced mass the stretch of a bond to one of its atoms is too low, by up to about half where that atom is much the lighter. The layer is held still too, so the stretch of a heavy atom's bond to one of its light atoms can be several times too low. The layer's copies are spectators, and whatever the equation names is added to them. Every structure has that same count, which stay whole on the slab but are arranged anew, and its energy is taken against the layer alone, as its own search arranged it, which needn't be the lowest way. What is added can squeeze the spectators into the rest of a small cell, which can cost more than on a wide face at this coverage. Only a metal atom that is added, bare or in a complex, may bond to spectators, and not if one of its ligands is their like. Any other bond to one counts as another species, and so as another step. Whether such a layer would form, or last at a process's temperature, isn't tested here. Each reactant and product is at its lowest found, in a cell of its own with the whole layer.", "the_layer_alone_in_rev-vdW-DF2": {"copies_by_their_bonds": {"N to 1 Ru (×2)": 3, "N to 1 Ru; N to 2 Ru": 2}}, "search": "The learned potential PET-MAD began 18 scans and 40 guesses with the bonds half made, tried tops in 64 further arrangements of the spectators, and refined the lowest. DFT tried 3 of its lowest paths, and a lower one may exist. Moves between sites, of the spectators too, are taken to be faster than the step.", "known_errors": ["Against 15 barriers of small molecules on Ru, Rh, Ir and NiAl, derived from measurements (three are those of functionals that match molecular beams, one of them RPBE), the mean absolute error was 0.41 eV (46% of the mean size) in rev-vdW-DF2, 0.50 (55%) in r²SCAN+rVV10, 0.35 (39%) in optB88-vdW and 0.16 (18%) in RPBE. On average rev-vdW-DF2 put the 7 from the gas 0.56 eV (77%) too low, the 5 splittings on the surface 0.29 eV (31%) too low and the 3 recombinations 0.28 eV (22%) too high. In rev-vdW-DF2, 29 differences between them of over 0.2 eV (0.87 on average) were 58% off, and 86% had the right sign. So rev-vdW-DF2 missed our pass mark (0.2 eV and 25%, with differences under 50% off and 85% right in sign). RPBE met it. Trends between faces are barely tested. No measured case had a halogen, a precursor or a large ligand, or was on Mo or a silicide.", "That check is of clean faces. Among spectators only two values were checked, water's binding among O on Ru and CO's barrier to burning among O on Rh (with 0.44 of a layer, against the measured 0.5), and the mean absolute error was 0.18 eV (20% of the mean size) in rev-vdW-DF2, 0.33 (37%) in r²SCAN+rVV10, 0.18 (21%) in optB88-vdW and 0.27 (30%) in RPBE. These are too few for a pass.", "A lower arrangement may exist. A fragment that is no step's reactant has seldom had such a start.", "Of 161 random states and tops on covered faces, a search twice as long from another seed found one lower by over 0.1 eV for 29 (18%), by 1.12 eV at most, and only a higher one for 25. It found one for 1 of the 2 that had none.", "In 14 random cases with no spin in the narrower cells, VASP's r²SCAN+rVV10 gave the saddles' heights over their two ends within 0.008 eV of this program's on average (1.0% of their mean size), and 0.04 eV at worst."], "outcome": "The top is a saddle that was converged on DFT's forces, with a negative curvature along its mode. DFT relaxations from its two sides gave the structures before and after it. Those could stop at 0.05 eV/Å, so either may be a shelf and no true minimum.", "top_above_the_reactants_eV": {"covered": {"rev-vdW-DF2": 0.36, "r²SCAN+rVV10": 0.14, "optB88-vdW": 0.49, "RPBE": 0.85, "range": "0.71 eV, 154% of their mean size (0.35 eV without RPBE)"}, "clean": {"rev-vdW-DF2": 0.22, "r²SCAN+rVV10": 0.06, "optB88-vdW": 0.34, "RPBE": 0.55}}, "top_above_the_free_molecule_eV": {"covered": {"rev-vdW-DF2": -0.1, "r²SCAN+rVV10": -0.44, "optB88-vdW": -0.09, "RPBE": 1.37, "range": "1.81 eV, 362% of their mean size (0.35 eV without RPBE)", "signs": "differ, but only by RPBE's"}, "clean": {"rev-vdW-DF2": -0.62, "r²SCAN+rVV10": -0.96, "optB88-vdW": -0.52, "RPBE": 0.36}}, "top_above_the_products_eV": {"covered": {"rev-vdW-DF2": 1.23, "r²SCAN+rVV10": 1.26, "optB88-vdW": 1.22, "RPBE": 1.17, "range": "0.09 eV, 7% of their mean size (0.04 eV without RPBE)"}, "clean": {"rev-vdW-DF2": 0.96, "r²SCAN+rVV10": 0.91, "optB88-vdW": 0.98, "RPBE": 1.09}}, "reaction_energy_eV": {"covered": {"rev-vdW-DF2": -0.87, "r²SCAN+rVV10": -1.12, "optB88-vdW": -0.73, "RPBE": -0.32, "range": "0.80 eV, 105% of their mean size (0.39 eV without RPBE)", "signs": "agree"}, "clean": {"rev-vdW-DF2": -0.73, "r²SCAN+rVV10": -0.86, "optB88-vdW": -0.64, "RPBE": -0.55}}, "rise_of_the_top_from_the_clean_face_eV": {"rev-vdW-DF2": 0.51, "r²SCAN+rVV10": 0.52, "optB88-vdW": 0.43, "RPBE": 1.01, "range": "0.58 eV, 94% of their mean size (0.09 eV without RPBE)", "signs": "agree"}, "rates": {"about": "By transition-state theory, at kT/h over the highest in free energy of the top and the two sides, with no tunnelling, diffusion or count of equivalent paths. Where two fragments meet, a constant is per site, and is to be multiplied by both coverages. The adsorbate's atoms vibrate harmonically on a rigid slab, with imaginary modes and those under 50 cm⁻¹ raised to that, which understates the entropy of what is loosely bound. They leave out the layer's own vibrations and the entropy of its arrangements.", "°C": [200, 300, 400], "forward": {"rev-vdW-DF2_zero_point_change_to_the_top_eV": -0.11, "rev-vdW-DF2_prefactor_over_the_top_at_300_°C_per_s": "3.5e+11", "log10_rate_constant_per_s": {"rev-vdW-DF2": [8.8, 9.3, 9.7], "r²SCAN+rVV10": [11.2, 11.3, 11.3], "optB88-vdW": [7.5, 8.2, 8.7], "RPBE": [3.6, 5.0, 6.0], "range": [7.6, 6.3, 5.3], "range_without_RPBE": [3.7, 3.1, 2.6]}}, "backward": {"rev-vdW-DF2_zero_point_change_to_the_top_eV": -0.02, "rev-vdW-DF2_prefactor_over_the_top_at_300_°C_per_s": "1.0e+13", "log10_rate_constant_per_s": {"rev-vdW-DF2": [0.0, 2.4, 4.0], "r²SCAN+rVV10": [-0.3, 2.1, 3.8], "optB88-vdW": [0.2, 2.5, 4.1], "RPBE": [0.7, 2.9, 4.4], "range": [1.0, 0.8, 0.6], "range_without_RPBE": [0.5, 0.4, 0.3]}}, "from_the_gas": {"about": "Of an ideal gas that is trapped at every collision, and then either leaves or takes this step, on 15 sites a nm². It assumes a free way to where the path begins, which may be a ready hole in the layer, so the real chance may be orders of magnitude lower.", "collisions_per_site_and_s_at_10_Pa": [12000.0, 11000.0, 10000.0], "log10_chance_per_collision_if_the_way_in_is_free": {"rev-vdW-DF2": [-2.9, -3.1, -3.3], "r²SCAN+rVV10": [-0.1, -0.4, -0.8], "optB88-vdW": [-3.0, -3.3, -3.4], "RPBE": [-18.6, -16.1, -14.3], "range": [18.5, 15.7, 13.5], "range_without_RPBE": [2.9, 2.9, 2.6]}}}, "in_rev-vdW-DF2": {"apart": {"HCOOH*": "no bond to the slab", "H*": "H to 3 Ru", "COOH*": "O to 1 Ru; C to 1 Ru"}, "along_the_path": {"before": {"eV_against_the_top_on_the_structures_mesh": -0.08, "parting_C2–H3_Å": 1.15, "bonded": "O to 1 Ru (×2); C to 2 Ru"}, "top": {"eV_against_the_top_on_the_structures_mesh": 0.0, "parting_C2–H3_Å": 1.35, "bonded": "O to 1 Ru (×2); C to 3 Ru; H to 1 Ru"}, "after": {"eV_against_the_top_on_the_structures_mesh": -0.61, "parting_C2–H3_Å": 2.81, "bonded": "O to 1 Ru; C to 3 Ru; H to 3 Ru"}}, "at_the_top": {"bonds_to_the_slab_Å": {"O1–Ru(s)": [2.25], "C2–Ru(s)": [2.06, 2.36, 2.52], "H3–Ru(s)": [1.73], "O4–Ru(s)": [2.36]}, "own_bonds_Å": {"O1–C2": 1.27, "C2–H3": 1.35, "C2–O4": 1.44, "O4–H5": 0.98}, "bader_charge_e": -0.61, "bader_charges_e": {"O1": -1.11, "C2": 0.99, "H3": -0.02, "O4": -1.03, "H5": 0.56}, "work_function_eV": {"the_layer_alone": 2.63, "with_it": 2.68}, "wavenumbers_cm-1": "202i 145 159 223 287 312 527 592 782 798 828 1146 1355 1767 3478", "to_the_nearest_spectators_Å": ["H5–H(l) 1.62", "H3–H(l) 2.14", "O1–N(l) 2.81"], "structure_Å": "O1 0.00 0.00 2.12; C2 -0.01 1.17 1.61; H3 1.15 1.86 1.71; O4 -0.99 2.06 2.16; H5 -1.58 1.48 2.70; Ru(s) -0.28 -0.48 -0.05; Ru(s) -1.71 1.92 -0.08; Ru(s) 1.03 1.89 -0.02; H(l) -2.76 0.88 3.63; H(l) 1.13 3.26 3.32; N(l) 2.75 -0.59 2.03"}}, "notes": ["HCOOH* is bound differently on the clean face (O to 1 Ru), so the two faces' values are of unlike states.", "Some of the clean face's values are from a cell of another width.", "In RPBE the reactant lies above the free molecule at this structure, so barriers and rates from that state mean little there."], "doubts": ["The barrier to getting through the layer from the gas has no estimate here, and may be what limits this step."], "run_times": ["a search for a fragment's layers with the learned potential PET-MAD (220 atoms): 5,787 s on 16 vCPUs (AMD EPYC).", "anneals by molecular dynamics, and relaxations with a learned potential, and not DFT (175 atoms): 136 s on one shared H100.", "relaxations with a learned potential, and not DFT (175 atoms): 3 s on one shared H100.", "rev-vdW-DF2 relaxation of a slab in our DFT code, 4 runs (175 atoms): 212 to 501 s each on 16 vCPUs (AMD EPYC).", "rev-vdW-DF2 single point on a slab in our DFT code, with a search for lower electronic states, 3 runs (175 to 180 atoms): 58 to 812 s each on 16 vCPUs (AMD EPYC).", "a search for a fragment's poses with the learned potential PET-MAD (105 atoms): 618 s on 16 vCPUs (AMD EPYC).", "a search for a step's saddles with the learned potential PET-MAD, 2 runs (105 to 180 atoms): 1,559 to 2,085 s each on 16 vCPUs (Intel Xeon).", "a search for a fragment's poses among spectators with the learned potential PET-MAD (180 atoms): 1,009 s on 16 vCPUs (Intel Xeon).", "rev-vdW-DF2 search for a saddle and its ends in our DFT code, with the learned potential PET-MAD choosing the steps (180 atoms): 12,278 s on 16 vCPUs (Intel Xeon).", "r²SCAN+rVV10 single point on a slab in our DFT code, with a search for lower electronic states, 2 runs (175 to 180 atoms): 311 to 836 s each on 16 vCPUs (AMD EPYC, Intel Xeon).", "optB88-vdW single point on a slab in our DFT code, with a search for lower electronic states, 2 runs (175 to 180 atoms): 117 to 322 s each on 16 vCPUs (AMD EPYC, Intel Xeon).", "RPBE single point on a slab in our DFT code, with a search for lower electronic states, 2 runs (175 to 180 atoms): 86 to 245 s each on 16 vCPUs (AMD EPYC, Intel Xeon).", "rev-vdW-DF2 force constants of an adsorbate by finite differences in our DFT code (180 atoms): 3,470 s on 16 vCPUs (Intel Xeon)."]}